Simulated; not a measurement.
{"formula": "NaMoH2F8", "space_group": "Cccm", "property": "electric field gradients and quadrupole couplings", "method": {"name": "r²SCAN+U (U = 2.7 eV on Mo)", "program": "dft", "known_error": "In our tests on 74 crystals, none a known magnet or with a U, 83 quadrupole couplings lay typically 10% from the measured ones, but small ones can be far off, and in four salts with nearly degenerate d orbitals Fe's Mössbauer splittings were mostly 1.6 to 3 times too large."}, "notes": ["The gradients are for atoms at rest. Vzz is the tensor's principal value of largest size. A coupling is the size of eQVzz/h, for the isotope's tabulated quadrupole moment Q (Stone, IAEA, INDC(NDS)-0833, 2021). A site's number counts its element's sites in the structure's order.", "The gradients are those of the magnetic state, whose order, uneven filling of the orbitals or slight distortion can give a site a gradient or an asymmetry that the structure's symmetry forbids. Where it makes a site's atoms differ, the largest is given. An NQR line leaves out the hyperfine field of that order, which would split it.", "Our tests had no ²H.", "The remaining notes are on the crystal's structure and ground state.", "The gap in r²SCAN+U may be too narrow, but a U on Mo or W can also open a gap in a crystal that is really a metal.", "r²SCAN+U can choose the wrong magnetic order, or give one to a crystal that really has none.", "A U can give moments to a compound with one d electron that really has none, as it does the metal SrVO₃, and VO₂, whose ions really pair."], "caution": "Some of these results are doubtful; see the notes after them.", "values": {"sites": {"Na": {"Vzz_1e21_V_per_m2": -0.35, "asymmetry": 0.87, "Vzz_axis": "along b", "isotope": "23Na", "quadrupole_coupling_size_MHz": 0.873, "highest_NQR_line_MHz": 0.488}, "Mo": {"Vzz_1e21_V_per_m2": 14.7, "asymmetry": 0.69, "isotope": "95Mo", "quadrupole_coupling_size_MHz": 7.8, "highest_NQR_line_MHz": 2.17}, "H": {"Vzz_1e21_V_per_m2": 3.51, "asymmetry": 0.01, "isotope": "2H", "quadrupole_coupling_size_MHz": 0.243, "highest_NQR_line_MHz": 0.183}, "F1": {"Vzz_1e21_V_per_m2": 9.69, "asymmetry": 0.49}, "F2": {"Vzz_1e21_V_per_m2": 21.6, "asymmetry": 0.07}, "F3": {"Vzz_1e21_V_per_m2": 6.65, "asymmetry": 0.43}}}, "structure": {"cell": {"a": 6.306, "b": 12.467, "c": 7.968}, "sites": [["Na", "4a", 0, 0, 0.25], ["Mo", "4e", 0.25, 0.25, 0], ["H", "8l", 0.2157, 0.6189, 0], ["F", "8l", 0.045, 0.7117, 0], ["F", "8l", 0.1872, 0.9397, 0], ["F", "16m", 0.2064, 0.1487, 0.1704]], "relaxed_in": "r²SCAN+U (U = 2.7 eV on Mo)", "starting_structure": "a calculated one from the Open Quantum Materials Database"}, "ground_state": {"method": "r²SCAN+U", "program": "dft", "energy_above_hull_meV_per_atom": 0, "magnetic_order": "antiferromagnetic", "kind_of_order_is_decided_in_this_method": false}, "notes_on_the_results": {"notes": ["Where the asymmetry is near 1, Vzz's sign and axis say little.", "The remaining notes are on the crystal's structure and ground state.", "The magnetic order is undecided, since the lowest states are too close to rank with confidence.", "The gap depends on the order: in r²SCAN+U and on the same k-points, another state, with a net moment of 1.0 μB per formula unit, has a gap that is 0.08 eV narrower.", "The electrons with a U may settle in several states, and this is the lowest that a search found in this cell."]}, "run_times": {"this_property": ["r²SCAN+U single point with electric field gradients (24 atoms, 144 k-points, spin-polarised): 47 s on 16 vCPUs (Intel Xeon)."]}}